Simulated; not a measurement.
{"formula": "Ta4NbRu", "space_group": "P4/mmm", "property": "Bader charges", "method": {"name": "r²SCAN, with Bader's analysis of the density", "program": "our DFT code", "known_error": "In our tests on over 100 crystals, our DFT code's and VASP's mean charges of an element differed by 0.01 e in the median, and by about 0.3 e at most, in perchlorates, where our DFT code's match a calculation with all the electrons."}, "notes": ["Sites are numbered by element in the order of the structure's list, and are given only where an element's atoms differ by 0.05 e or more.", "A Bader charge is not an oxidation state: in a salt it's usually smaller, and in an alloy it also counts how the atoms share the space.", "Our own script averages the atoms' charges, and gives any maximum of the density on a bond between two like atoms of a non-metal or metalloid to those atoms.", "Electrons between the atoms, as in an electride, count as an atom's unless the density has a maximum there.", "The values leave out spin–orbit coupling."], "values": {"mean_charges_e": {"Ta": 0.29, "Nb": 0.11, "Ru": -1.26}, "charges_of_unlike_sites_e": {"Ta1": 0.55, "Ta2": 0.02}, "mean_basin_volumes_Å3": {"Ta": 16.8, "Nb": 16.5, "Ru": 19.1}}, "structure": {"cell": {"a": 3.22, "c": 9.928}, "sites": [["Ta", "2g", 0, 0, 0.3415], ["Ta", "2h", 0.5, 0.5, 0.1687], ["Nb", "1a", 0, 0, 0], ["Ru", "1d", 0.5, 0.5, 0.5]], "relaxed_in": "r²SCAN", "starting_structure": "a calculated one from the Alexandria database"}, "ground_state": {"method": "r²SCAN", "program": "our DFT code", "energy_above_hull_meV_per_atom": 26, "magnetic_order": "none"}, "notes_on_the_results": {"notes": ["The remaining notes are on the crystal's structure and ground state.", "The crystal lies 26 meV per atom above another structure of this formula, one built by analogy with a form of Ta₄NbRh, in space group Cmmm."]}, "run_times": {"this_property": ["Our DFT code, r²SCAN single point with Bader charges (6 atoms, 864 k-points): 22 s on 4 vCPUs (Intel Xeon)."]}}